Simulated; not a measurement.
{"formula": "Fe4NiPt4", "space_group": "I4/mmm", "property": "magnetic ground state among collinear orders", "method": {"name": "r²SCAN", "program": "dft", "known_error": "On metals of V to Ni other than oxides and halides in our tests, it told rightly whether a magnet has a net moment or is an antiferromagnet in 82 of 96, made strong magnets' net moments 14% too large on average, and gave moments to 13 of 22 that have no magnetic order. Its competing phases and elements may have used any of our builds. Put on one zero, their energies agreed within 0.13 meV per atom in nine of ten, but about one magnetic run in fifty ended in another state."}, "notes": ["The moments are spins alone, and a site's is that within a sphere whose radius is about 0.4 of its atom's shortest bond.", "The values with spin–orbit coupling rest on a further run, with no atom moved and the spins started along c. All the others leave it out.", "Moments that are too large can reverse the polarisation's sign, as they do in iron.", "r²SCAN puts the magnetic metals Cr, Fe and Co too low in energy beside many of their compounds, so one that has been made can seem unstable, most of all where that element is among its competing phases.", "In our tests r²SCAN made most magnetic metals' net moments too large, a few by over half. A weak moment can be several times too large, and even a large one may not be real."], "caution": "Some of these results are doubtful; see the notes after them.", "values": {"magnetic_order": "ferromagnetic", "kind_of_order_is_decided_in_this_method": true, "net_moment_μB_per_formula_unit": 14.87, "magnetisation_T": 1.41, "site_moments_μB": {"Fe": 3.23, "Ni": 0.87, "Pt": 0.42}, "spin_polarisation_at_fermi_level_percent": -64, "with_spin_orbit": {"sizes_of_spin_moments_μB": {"Fe": 3.23, "Ni": 0.87, "Pt": 0.42}, "net_spin_moment_μB_per_formula_unit": 14.85}, "without_it_on_the_same_k_points": {"sizes_of_spin_moments_μB": {"Fe": 3.24, "Ni": 0.89, "Pt": 0.43}, "net_spin_moment_μB_per_formula_unit": 14.98}, "list_of_orders": [{"order": "parallel spins", "energy_meV_per_magnetic_atom": 0}, {"order": "spins opposed in none of the Fe–Fe pairs at 2.67 Å, none at 2.75 Å and all at 3.85 Å", "energy_meV_per_magnetic_atom": 40}, {"order": "spins opposed in none of the Fe–Fe pairs at 2.67 Å, none at 2.75 Å and half at 3.85 Å", "energy_meV_per_magnetic_atom": 49}, {"order": "spins opposed in half of the Fe–Fe pairs at 2.67 Å, none at 2.75 Å and none at 3.85 Å", "energy_meV_per_magnetic_atom": 96}, {"order": "spins opposed in all of the Fe–Fe pairs at 2.67 Å, none at 2.75 Å and all at 3.85 Å", "energy_meV_per_magnetic_atom": 144}]}, "structure": {"cell": {"a": 8.205, "c": 3.642}, "sites": [["Fe", "8i", 0.3325, 0, 0], ["Ni", "2a", 0, 0, 0], ["Pt", "8h", 0.3359, 0.3359, 0]], "relaxed_in": "r²SCAN", "starting_structure": "a calculated one from the Alexandria database"}, "ground_state": {"method": "r²SCAN", "program": "dft", "energy_above_hull_meV_per_atom": 88}, "notes_on_the_results": {"notes": ["By their coarse meshes of k-points, the list's energies can be several meV off.", "The polarisation is averaged over about 0.1 eV, and is negative since it favours the minority spin.", "This is the lowest state found from 15 collinear starts. The list's distances and energies, per Fe or Ni atom, are from rougher runs with fewer k-points, on the structure relaxed from parallel spins. With the two compared states relaxed and with the full k-points, the best other state lies 39 meV per Fe or Ni atom higher. The list leaves out further states, from +134 up."]}}